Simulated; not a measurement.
{"defect": "a vacancy of Al", "place": "1.6 Å into the Al₀.₅Ga₀.₅N from interface 1, the Ga face, (0001), of GaN under Al₀.₅Ga₀.₅N", "stack": "Al₀.₅Ga₀.₅N on GaN(0001)", "series": ["the vacancy at site 182 in a stack of Al₀.₂₅Ga₀.₇₅N on GaN(0001), and in stacks of the same bonding, by the barrier's share of Al"], "model": "The clean cell has 320 atoms and is 12.7 × 11.0 Å in the plane. It repeats 13 Å of GaN and 13 Å of Al₀.₅Ga₀.₅N, with no vacuum. The cell is a coherent (0001) superlattice of 13 Å of GaN and 13 Å of Al₀.₅Ga₀.₅N, with GaN's r²SCAN lattice constant in the plane (a = 3.184 Å). The Al₀.₅Ga₀.₅N is stretched by 1.3%. An alloy is ordered, so that each site's four neighbours have their sublattice's mean composition, and its band edges differ somewhat from a random one's. The stack has no carriers to screen its interfaces' polarisation charges, so each layer has a field, and there is no electron gas. It was built from the ideal lattices, and r²SCAN relaxed its atoms and its period.", "method": "Plane-wave PAW DFT in our DFT code, with waves that fade out about a cutoff of 510 eV and end at 561, the one k-point (¼, ¼, ¼) and 0.01 eV of Gaussian smearing. The meta-GGA r²SCAN and the screened hybrid HSE06 each relaxed all the atoms, at a fixed lattice. The learned potential PET-MAD, which knows no charge, relaxed 84 starts near this site and proposed 30 forms. Rough neutral single points, and then the relaxed states' orbitals, suggested which charges could be stable with the Fermi level between about -0.3 and 3.8 eV on HSE06's scale below. No charge past ±4 was tried, nor past ±2 in a cell that differs from the clean one only by an O atom or an added H. r²SCAN relaxed the likeliest forms, and some that were built by rule, with the charge +4, +3, +2, +1, 0, −1, −2 or −3. In each charge that it held, it also relaxed any new form among the lowest two that another learned potential found from those forms and 32 or more distortions. That search had two rounds, whose starts and forms are counted together, repeats included. The second had more and other distortions, and handed up to twice as many forms to r²SCAN. HSE06 relaxed the lowest of them and further starts, with the charge +4, +3, +2, +1, 0, −1, −2 or −3. Each charge's lowest state was then solved again, in every functional, with a free spin and a search for lower electronic states. A charge counts only if it stays at the defect. Its periodic images are removed by this study's own solution of Komsa and Pasquarello's model, with a Gaussian charge and a fitted dipole between layers of calculated permittivity, lined up at the far atoms. As a check, HSE06 relaxed each state again in a cell of twice the area, without that search. A layer's band edges are calculated apart, in the same functional on a k-mesh, and lined up by the potential at its inner atoms. They are the bulk material's, and lack a thin layer's confinement, though a monolayer's are those of the lone sheet. A crystal's have r²SCAN's shift from spin–orbit coupling, which nothing else has, and a glass's lie in the tails of its bands. No energy has vibrations or temperature.", "known_errors": "Against 10 measured levels of dangling bonds at Si and SiC under SiO₂, HSE06 was 0.58 eV off on average (28% of the gap). That failed our check, as it did no better between like cases than predicting no change. On Si its +1/0 levels were on average 0.31 eV too low (28%), and its 0/−1 levels 0.13 eV too high (12%). On SiC those of a C adatom over a second-layer C, which may not be the measured centre, were 2.01 eV too high (62%). Against 46 measured levels of main-group defects in bulk crystals, placed in the middle of such stacks' channels, HSE06 gave a value for 43, and was 0.13 eV off on average (7% of the gap). That missed our marks, but beat predicting no change between like cases. Against 24 measured levels of transition metals placed likewise, HSE06 was 0.18 eV off on average (13% of the gap). That passed our check. Against 7 measured valence offsets of heterojunctions, HSE06 was 0.12 eV off on average (23% of their size). That missed our marks, but beat predicting no change between like cases. HSE06's isotropic hyperfine couplings were a median of 22% from 9 measured ones. That missed our marks, but beat predicting no change between like cases. A 4×4 k-mesh moved r²SCAN's formation energies of seven defects by up to 0.03 eV (about 1%) in a stack on Si that is 12 Å wide, and a Si vacancy's by 0.18 eV (about 5%) in one of 11 Å. The search for forms had one round unless the method says two, and it can miss a lower one, above all in a glass. After one round, a harder search put some charge over 0.1 eV lower in r²SCAN in 18 of 70 random defects, by 0.55 eV on average (19% of those formation energies) and up to 1.3. After two, a third round did so in 8 of 50 others, by 0.47 eV on average (23% of those formation energies) and up to 1.0. A state with fewer than two unpaired electrons had our DFT code's light search for lower electronic states, and its standard one lowered none of 180 such states. In 139 defects, VASP's r²SCAN levels on the same structures differed by 0.02 eV on average (0.8% of the first layer's HSE06 gap).", "notes": ["In HSE06's charge +4, +3 and +2 a neighbouring N has moved into the vacant site and left its own, which makes another defect. So a level between such a charge and another joins two different defects.", "In HSE06 these atoms have left their sites in the clean stack, by up to 2.9 Å: in charge +2, N162. The energies and levels of such a charge include that rearrangement.", "HSE06's charge +1 has opposed spins, and is a broken-symmetry state.", "At a level outside the gap of GaN, one of the two charges would in time give its carrier to those bands. It stays at the defect here, since this thin cell's gap is wider or its own atoms hold it."], "conventions": "Edges, levels and orbitals count from each functional's own valence edge of GaN, where that layer comes nearest to the defect. A formation energy has the Fermi level there, and exchanges atoms with fcc Al. A solid element has its r²SCAN structure, a dense k-mesh, and no spin unless it's Cr, Mn, Fe, Co or Ni. A hybrid's energy for a metal is a doubtful zero, as the program often warned there of an unstable state, and its search lowered Co and Ni by 0.1 to 0.3 eV an atom. Atoms keep their numbers in the clean stack. The near atoms' places count from the defect's centre, with z across the layers. Each is at its periodic image nearest that, so a bond may cross the cell's edge. An IAO charge is an atom's charge in our DFT code's intrinsic atomic orbitals. A distortion includes any shift of whole layers against each other, which so small a cell can exaggerate.", "the_site_in_the_clean_stack_in_HSE06": {"atoms": [{"atom": "Al182", "bonds_angstrom": ["N 1.897", "N 1.900", "N 1.912", "N 1.912"], "bond_angles_degrees": [107.5, 108.2, 108.2, 110.0, 110.0, 112.7], "iao_charge": 1.08}], "distances_between_its_neighbours_angstrom": [3.06, 3.09, 3.09, 3.12, 3.12, 3.18]}, "band_edges_eV": {"HSE06": {"GaN": {"valence": 0.0, "conduction": 3.21}, "Al₀.₅Ga₀.₅N": {"valence": -0.32, "conduction": 3.82}}, "HISS": {"GaN": {"valence": 0.0, "conduction": 4.06}, "Al₀.₅Ga₀.₅N": {"valence": -0.36, "conduction": 4.7}}, "TASK": {"GaN": {"valence": 0.0, "conduction": 3.11}, "Al₀.₅Ga₀.₅N": {"valence": -0.33, "conduction": 3.84}}, "r²SCAN": {"GaN": {"valence": 0.0, "conduction": 2.36}, "Al₀.₅Ga₀.₅N": {"valence": -0.32, "conduction": 3.04}}, "G₀W₀ from HSE06, in the bulk crystal, on HSE06's scale, with no like correction to the defect's levels": {"known_error": "G₀W₀'s edges aren't shown to be better than the hybrids'. It has no vertex terms or vibrations, its gap of Si is 1.41 eV, or 26% over the 1.12 measured at room temperature, and a start from r²SCAN made seven crystals' gaps 6 to 15% narrower.", "GaN": {"valence": -0.8, "conduction": 3.11}, "Al₀.₅Ga₀.₅N": {"valence": -1.19, "conduction": 3.8}}}, "lowest held charges as the Fermi level rises through the gap of GaN": {"HSE06": ["+3", "0", "−1", "−2", "−3"], "HISS": ["+4", "+3", "+1", "0", "−1", "−2", "−3"], "TASK": ["+3", "0", "−1", "−2", "−3"], "r²SCAN": ["+3", "0", "−1", "−2", "−3"]}, "charge_transition_levels": [{"charges": "+4/+3", "eV": {"HSE06": -0.03, "HISS": 0.42, "TASK": -0.58}, "against GaN": {"under the valence edge": ["HSE06", "TASK"], "in the gap": ["HISS"]}, "in_HSE06": {"both_charges_can_be_the_lowest": true, "mass_weighted_distortion_angstrom_root_u": 1.9, "from the edges of GaN, eV": {"over_valence": -0.03, "under_conduction": 3.24}, "from the edges of Al₀.₅Ga₀.₅N, eV": {"over_valence": 0.3, "under_conduction": 3.85}, "at the fixed atoms of charge +4": {"vertical_level_eV": 0.71, "relaxation_energy_eV": 0.73}, "eV in a cell of twice the area": 0.0}}, {"charges": "+3/+2", "eV": {"HSE06": 1.03, "HISS": 1.37, "TASK": 0.5, "r²SCAN": 0.41}, "against GaN": {"in the gap": ["HSE06", "HISS", "TASK", "r²SCAN"]}, "in_HSE06": {"both_charges_can_be_the_lowest": false, "mass_weighted_distortion_angstrom_root_u": 4.1, "note": "The two charges differ in their bonds, so the distortion and any relaxation energy include that rebonding, which may have a barrier.", "from the edges of GaN, eV": {"over_valence": 1.03, "under_conduction": 2.19}, "from the edges of Al₀.₅Ga₀.₅N, eV": {"over_valence": 1.35, "under_conduction": 2.8}, "at the fixed atoms of charge +3": {"vertical_level_eV": 2.06, "relaxation_energy_eV": 1.03}, "at the fixed atoms of charge +2": {"vertical_level_eV": -0.12, "relaxation_energy_eV": 1.14}, "eV in a cell of twice the area": 1.01}}, {"charges": "+3/0", "eV": {"HSE06": 0.87, "HISS": 1.13, "TASK": 0.15, "r²SCAN": 0.11}, "against GaN": {"in the gap": ["HSE06", "HISS", "TASK", "r²SCAN"]}, "in_HSE06": {"both_charges_can_be_the_lowest": true, "mass_weighted_distortion_angstrom_root_u": 11.5, "note": "The two charges differ in their bonds, so the distortion and any relaxation energy include that rebonding, which may have a barrier.", "from the edges of GaN, eV": {"over_valence": 0.87, "under_conduction": 2.35}, "from the edges of Al₀.₅Ga₀.₅N, eV": {"over_valence": 1.19, "under_conduction": 2.96}, "eV in a cell of twice the area": 0.82}}, {"charges": "+2/+1", "eV": {"HSE06": 0.89, "HISS": 0.61, "TASK": -0.08, "r²SCAN": -0.08}, "against GaN": {"in the gap": ["HSE06", "HISS"], "under the valence edge": ["TASK", "r²SCAN"]}, "in_HSE06": {"both_charges_can_be_the_lowest": false, "mass_weighted_distortion_angstrom_root_u": 10.8, "note": "The two charges differ in their bonds, so the distortion and any relaxation energy include that rebonding, which may have a barrier.", "from the edges of GaN, eV": {"over_valence": 0.89, "under_conduction": 2.32}, "from the edges of Al₀.₅Ga₀.₅N, eV": {"over_valence": 1.21, "under_conduction": 2.94}, "at the fixed atoms of charge +2": {"vertical_level_eV": 2.5, "relaxation_energy_eV": 1.61}, "eV in a cell of twice the area": 0.76}}, {"charges": "+1/0", "eV": {"HSE06": 0.68, "HISS": 1.42, "TASK": 0.01, "r²SCAN": 0.01}, "against GaN": {"in the gap": ["HSE06", "HISS", "TASK", "r²SCAN"]}, "in_HSE06": {"both_charges_can_be_the_lowest": false, "mass_weighted_distortion_angstrom_root_u": 1.5, "from the edges of GaN, eV": {"over_valence": 0.68, "under_conduction": 2.53}, "from the edges of Al₀.₅Ga₀.₅N, eV": {"over_valence": 1.0, "under_conduction": 3.14}, "at the fixed atoms of charge +1": {"vertical_level_eV": 1.05, "relaxation_energy_eV": 0.37}, "at the fixed atoms of charge 0": {"vertical_level_eV": 0.32, "relaxation_energy_eV": 0.36}, "eV in a cell of twice the area": 0.68}}, {"charges": "0/−1", "eV": {"HSE06": 1.36, "HISS": 1.66, "TASK": 0.85, "r²SCAN": 0.9}, "against GaN": {"in the gap": ["HSE06", "HISS", "TASK", "r²SCAN"]}, "in_HSE06": {"both_charges_can_be_the_lowest": true, "mass_weighted_distortion_angstrom_root_u": 2.0, "from the edges of GaN, eV": {"over_valence": 1.36, "under_conduction": 1.85}, "from the edges of Al₀.₅Ga₀.₅N, eV": {"over_valence": 1.68, "under_conduction": 2.46}, "at the fixed atoms of charge 0": {"vertical_level_eV": 2.01, "relaxation_energy_eV": 0.65}, "at the fixed atoms of charge −1": {"vertical_level_eV": 0.82, "relaxation_energy_eV": 0.54}, "eV in a cell of twice the area": 1.35}}, {"charges": "−1/−2", "eV": {"HSE06": 1.75, "HISS": 2.18, "TASK": 1.28, "r²SCAN": 1.31}, "against GaN": {"in the gap": ["HSE06", "HISS", "TASK", "r²SCAN"]}, "in_HSE06": {"both_charges_can_be_the_lowest": true, "mass_weighted_distortion_angstrom_root_u": 1.5, "from the edges of GaN, eV": {"over_valence": 1.75, "under_conduction": 1.46}, "from the edges of Al₀.₅Ga₀.₅N, eV": {"over_valence": 2.07, "under_conduction": 2.08}, "at the fixed atoms of charge −1": {"vertical_level_eV": 2.37, "relaxation_energy_eV": 0.63}, "at the fixed atoms of charge −2": {"vertical_level_eV": 1.18, "relaxation_energy_eV": 0.56}, "eV in a cell of twice the area": 1.8}}, {"charges": "−2/−3", "eV": {"HSE06": 2.12, "HISS": 2.62, "TASK": 1.66, "r²SCAN": 1.64}, "against GaN": {"in the gap": ["HSE06", "HISS", "TASK", "r²SCAN"]}, "in_HSE06": {"both_charges_can_be_the_lowest": true, "mass_weighted_distortion_angstrom_root_u": 2.4, "note": "The two charges differ in their bonds, so the distortion and any relaxation energy include that rebonding, which may have a barrier.", "from the edges of GaN, eV": {"over_valence": 2.12, "under_conduction": 1.09}, "from the edges of Al₀.₅Ga₀.₅N, eV": {"over_valence": 2.44, "under_conduction": 1.71}, "at the fixed atoms of charge −2": {"vertical_level_eV": 2.91, "relaxation_energy_eV": 0.79}, "at the fixed atoms of charge −3": {"vertical_level_eV": 1.53, "relaxation_energy_eV": 0.59}, "eV in a cell of twice the area": 2.16}}], "U = E(q+1) + E(q−1) − 2E(q), in eV, by q": {"+3": {"HSE06": 1.05, "HISS": 0.95, "TASK": 1.08}, "+2": {"HSE06": -0.14, "HISS": -0.76, "TASK": -0.58, "r²SCAN": -0.49}, "+1": {"HSE06": -0.21, "HISS": 0.81, "TASK": 0.09, "r²SCAN": 0.08}, "0": {"HSE06": 0.68, "HISS": 0.24, "TASK": 0.83, "r²SCAN": 0.89}, "−1": {"HSE06": 0.39, "HISS": 0.52, "TASK": 0.43, "r²SCAN": 0.41}, "−2": {"HSE06": 0.37, "HISS": 0.44, "TASK": 0.38, "r²SCAN": 0.34}}, "charge_states": [{"charge": "+4", "formation_energy_eV": {"HSE06": 7.06, "HISS": 6.16}, "in_HSE06": {"net_spin_moment_mu_B": 1, "atoms": [{"atom": "N198", "bonds_angstrom": {"N162": 1.261, "Ga218": 2.047, "Al210": 2.096}, "bond_angles_degrees": [109.2, 117.1, 119.7], "iao_charge": -0.38, "iao_charge_in_the_clean_stack": -0.96}, {"atom": "N162", "bonds_angstrom": {"N198": 1.261, "N170": 1.393}, "bond_angles_degrees": [120.5], "iao_charge": 0.07, "iao_charge_in_the_clean_stack": -0.91}, {"atom": "N175", "bonds_angstrom": {"Al179": 1.882, "Ga188": 1.938, "Ga159": 1.958}, "bond_angles_degrees": [113.5, 114.7, 120.3], "iao_charge": -0.63, "iao_charge_in_the_clean_stack": -0.96}, {"atom": "N170", "bonds_angstrom": {"N162": 1.393, "Al178": 2.007, "Ga189": 2.082, "Ga154": 2.139}, "bond_angles_degrees": [100.2, 101.0, 103.4, 109.0, 117.9, 123.6], "iao_charge": -0.56, "iao_charge_in_the_clean_stack": -0.96}, {"atom": "Ga146", "bonds_angstrom": {"N142": 1.865, "N134": 1.865, "N138": 1.868}, "bond_angles_degrees": [119.3, 119.5, 119.8], "iao_charge": 0.9, "iao_charge_in_the_clean_stack": 0.85}, {"atom": "Ga186", "bonds_angstrom": {"N166": 1.866, "N173": 1.876, "N202": 1.877}, "bond_angles_degrees": [114.9, 115.8, 122.3], "iao_charge": 0.89, "iao_charge_in_the_clean_stack": 0.84}, {"atom": "Ga190", "bonds_angstrom": {"N167": 1.865, "N169": 1.874, "N206": 1.878}, "bond_angles_degrees": [115.1, 116.9, 122.5], "iao_charge": 0.9, "iao_charge_in_the_clean_stack": 0.84}, {"atom": "Ga223", "bonds_angstrom": {"N239": 1.87, "N204": 1.88, "N195": 1.887}, "bond_angles_degrees": [115.6, 116.2, 121.0], "iao_charge": 0.9, "iao_charge_in_the_clean_stack": 0.84}], "distances_across_the_defect_angstrom": {"N198–N162": 1.26, "N162–N170": 1.39, "N198–N170": 2.31, "N162–N175": 2.96, "N198–N175": 3.39, "N175–N170": 3.43}, "new_bonds_angstrom": {"N162–N170": 1.39, "N162–N198": 1.26}, "broken_bonds_angstrom": {"Ga146–N162": 3.74, "N162–Ga186": 3.07, "N162–Ga190": 3.83, "N198–Ga223": 2.92}, "largest_move_of_a_host_atom_angstrom": {"within 5 Å": 1.95, "beyond": 0.12}, "hirshfeld_spins": {"N175": 0.75}, "hyperfine_couplings_MHz": [{"atom": "Ga188", "isotope": "Ga-69", "isotropic": -109.2, "principal_values": [-110.8, -109.6, -107.3]}, {"atom": "N175", "isotope": "N-14", "isotropic": 30.3, "principal_values": [-8.9, -8.3, 108.2]}, {"atom": "Ga159", "isotope": "Ga-69", "isotropic": -95.9, "principal_values": [-101.5, -97.2, -88.9]}, {"atom": "Al179", "isotope": "Al-27", "isotropic": -31.4, "principal_values": [-32.9, -32.3, -28.9]}], "localised_orbitals": [{"eV": 0.57, "spin": "down", "filling": 0.0, "share_on_the_near_atoms": 0.84, "largest_shares": {"N175": 0.67}}, {"eV": 1.43, "spin": "up", "filling": 0.0, "share_on_the_near_atoms": 0.8, "largest_shares": {"N162": 0.29, "N198": 0.21, "N170": 0.07, "Ga186": 0.06}}, {"eV": 1.45, "spin": "down", "filling": 0.0, "share_on_the_near_atoms": 0.79, "largest_shares": {"N162": 0.28, "N198": 0.19, "N170": 0.06, "Ga186": 0.06}}], "included_correction_for_periodic_images_eV": 1.44, "near_atoms_angstrom": {"N162": [0.21, -0.65, 0.19], "N198": [0.13, -0.47, 1.44], "N170": [1.43, -0.93, -0.41], "N175": [-0.03, 2.16, -0.69], "Ga154": [1.53, -0.91, -2.55], "Al210": [-1.62, -0.99, 2.46], "N134": [-0.01, 0.04, -3.18], "Ga189": [3.21, 0.05, 0.08], "Ga159": [-0.02, 1.88, -2.63], "Ga188": [1.66, 2.8, 0.01], "Ga218": [1.76, -1.02, 2.56], "Al179": [-1.66, 2.82, 0.0], "Al178": [1.61, -2.88, 0.05], "Ga223": [0.01, 2.19, 2.65], "Ga186": [-1.59, -3.14, 0.1], "Ga190": [-3.53, 0.2, 0.09], "Ga146": [-1.62, -0.91, -3.05], "N206": [-3.12, 0.01, 1.92], "N195": [-1.62, 2.74, 1.88], "N167": [-3.17, 1.88, -0.63], "N166": [0.04, -3.69, -0.62], "N202": [-1.56, -2.79, 1.95], "N204": [1.66, 2.79, 1.96], "N138": [-1.61, -2.77, -3.18], "N142": [-3.23, 0.02, -3.19], "N239": [-0.01, 1.83, 4.48], "N173": [-3.23, -3.69, -0.6], "N169": [-4.84, -0.94, -0.61]}}, "change of HSE06's formation energy in a cell of twice the area, eV": 0.1}, {"charge": "+3", "formation_energy_eV": {"HSE06": 7.04, "HISS": 6.58, "r²SCAN": 8.95}, "in_HSE06": {"net_spin_moment_mu_B": 0, "atoms": [{"atom": "N198", "bonds_angstrom": {"N162": 1.26, "Ga218": 2.032, "Al210": 2.064}, "bond_angles_degrees": [110.6, 116.9, 119.1], "iao_charge": -0.39, "iao_charge_in_the_clean_stack": -0.96}, {"atom": "N162", "bonds_angstrom": {"N198": 1.26, "N170": 1.398}, "bond_angles_degrees": [120.3], "iao_charge": 0.1, "iao_charge_in_the_clean_stack": -0.91}, {"atom": "N175", "bonds_angstrom": {"Al179": 1.802, "Ga188": 1.863, "Ga159": 1.875}, "bond_angles_degrees": [109.9, 111.6, 117.5], "iao_charge": -1.0, "iao_charge_in_the_clean_stack": -0.96}, {"atom": "N170", "bonds_angstrom": {"N162": 1.398, "Al178": 1.994, "Ga189": 2.079, "Ga154": 2.134}, "bond_angles_degrees": [99.1, 100.5, 104.0, 109.9, 117.7, 124.2], "iao_charge": -0.56, "iao_charge_in_the_clean_stack": -0.96}, {"atom": "Ga146", "bonds_angstrom": {"N134": 1.859, "N142": 1.869, "N138": 1.874}, "bond_angles_degrees": [118.9, 119.3, 119.7], "iao_charge": 0.9, "iao_charge_in_the_clean_stack": 0.85}, {"atom": "Ga186", "bonds_angstrom": {"N166": 1.862, "N173": 1.879, "N202": 1.88}, "bond_angles_degrees": [115.1, 115.2, 122.6], "iao_charge": 0.89, "iao_charge_in_the_clean_stack": 0.84}, {"atom": "Ga190", "bonds_angstrom": {"N167": 1.86, "N169": 1.881, "N206": 1.883}, "bond_angles_degrees": [115.5, 115.9, 122.6], "iao_charge": 0.91, "iao_charge_in_the_clean_stack": 0.84}, {"atom": "Ga223", "bonds_angstrom": {"N204": 1.875, "N195": 1.884, "N239": 1.889}, "bond_angles_degrees": [114.6, 115.1, 122.0], "iao_charge": 0.91, "iao_charge_in_the_clean_stack": 0.84}], "distances_across_the_defect_angstrom": {"N198–N162": 1.26, "N162–N170": 1.4, "N198–N170": 2.31, "N162–N175": 2.87, "N198–N175": 3.28, "N175–N170": 3.33}, "new_bonds_angstrom": {"N162–N170": 1.4, "N162–N198": 1.26}, "broken_bonds_angstrom": {"Ga146–N162": 3.71, "N162–Ga186": 3.01, "N162–Ga190": 3.82, "N198–Ga223": 2.92}, "largest_move_of_a_host_atom_angstrom": {"within 5 Å": 1.94, "beyond": 0.1}, "localised_orbitals": [{"eV": -0.49, "spin": "both", "filling": 1.0, "share_on_the_near_atoms": 0.46, "largest_shares": {"N175": 0.37}}, {"eV": 1.85, "spin": "both", "filling": 0.0, "share_on_the_near_atoms": 0.78, "largest_shares": {"N162": 0.28, "N198": 0.19, "Ga186": 0.07, "N170": 0.06}}, {"eV": 2.18, "spin": "both", "filling": 0.0, "share_on_the_near_atoms": 0.63, "largest_shares": {"Ga190": 0.18, "N162": 0.11, "Ga186": 0.11, "Ga146": 0.09}}], "included_correction_for_periodic_images_eV": 0.77, "near_atoms_angstrom": {"N162": [0.19, -0.7, 0.21], "N198": [0.13, -0.5, 1.45], "N170": [1.43, -0.95, -0.4], "N175": [-0.04, 2.03, -0.63], "Ga154": [1.51, -0.9, -2.53], "Al210": [-1.61, -0.99, 2.45], "Ga159": [-0.02, 1.89, -2.5], "Ga188": [1.56, 2.76, -0.03], "N134": [-0.01, 0.04, -3.19], "Ga189": [3.19, 0.06, 0.07], "Al179": [-1.57, 2.78, -0.03], "Ga218": [1.75, -1.02, 2.55], "Al178": [1.61, -2.88, 0.05], "Ga223": [0.01, 2.18, 2.61], "Ga186": [-1.58, -3.13, 0.1], "Ga190": [-3.51, 0.21, 0.08], "Ga146": [-1.61, -0.9, -3.02], "N206": [-3.12, 0.01, 1.91], "N195": [-1.63, 2.75, 1.88], "N166": [0.05, -3.7, -0.61], "N167": [-3.17, 1.9, -0.63], "N202": [-1.56, -2.8, 1.95], "N204": [1.66, 2.79, 1.96], "N138": [-1.61, -2.76, -3.17], "N142": [-3.23, 0.02, -3.18], "N239": [-0.01, 1.82, 4.47], "N173": [-3.23, -3.68, -0.6], "N169": [-4.84, -0.93, -0.6]}}, "change of HSE06's formation energy in a cell of twice the area, eV": 0.14, "higher_forms_without_the_electronic_search": {"HSE06": [{"eV_higher": 0.04, "net_spin_moment_mu_B": 0, "new_bonds_angstrom": {"N162–N198": 1.26, "N162–Al210": 2.06, "N162–Ga223": 2.03, "N175–N198": 1.4}, "broken_bonds_angstrom": {"Ga146–N162": 4.81, "N162–Ga186": 3.93, "N162–Ga190": 3.4, "N198–Al210": 2.89, "N198–Ga218": 3.76, "N198–Ga223": 2.83}}], "r²SCAN": [{"eV_higher": 0.04, "net_spin_moment_mu_B": 0, "new_bonds_angstrom": {"N162–N175": 1.42, "N162–N198": 1.28}, "broken_bonds_angstrom": {"Ga146–N162": 3.67, "N162–Ga186": 3.75, "N162–Ga190": 3.02, "N198–Ga218": 2.86}}, {"eV_higher": 0.36, "net_spin_moment_mu_B": 0, "new_bonds_angstrom": {"N162–N170": 1.58, "N162–N175": 1.59, "N162–N198": 1.55}, "broken_bonds_angstrom": {"Ga146–N162": 3.66, "N162–Ga186": 3.62, "N162–Ga190": 3.62}}, {"eV_higher": 0.59, "net_spin_moment_mu_B": 0, "new_bonds_angstrom": {"N162–N170": 1.55, "N170–N175": 1.61, "N170–N198": 1.56}, "broken_bonds_angstrom": {"Ga154–N170": 3.69, "N170–Al178": 3.68, "N170–Ga189": 3.67}}]}}, {"charge": "+2", "formation_energy_eV": {"HSE06": 8.06, "HISS": 7.95, "r²SCAN": 9.36}, "in_HSE06": {"net_spin_moment_mu_B": 1, "atoms": [{"atom": "N198", "bonds_angstrom": {"N162": 1.422, "N170": 1.449}, "bond_angles_degrees": [118.9], "iao_charge": -0.05, "iao_charge_in_the_clean_stack": -0.96}, {"atom": "N162", "bonds_angstrom": {"N198": 1.422, "Ga218": 1.989, "Al210": 1.989, "Ga223": 2.203}, "bond_angles_degrees": [99.8, 102.9, 108.2, 109.1, 109.2, 126.5], "iao_charge": -0.56, "iao_charge_in_the_clean_stack": -0.91}, {"atom": "N175", "bonds_angstrom": {"Al179": 1.801, "Ga159": 1.863, "Ga188": 1.865}, "bond_angles_degrees": [110.9, 112.4, 118.4], "iao_charge": -0.99, "iao_charge_in_the_clean_stack": -0.96}, {"atom": "N170", "bonds_angstrom": {"N198": 1.449, "Al178": 1.957, "Ga189": 2.045, "Ga154": 2.13}, "bond_angles_degrees": [99.3, 101.2, 102.9, 110.0, 117.7, 124.1], "iao_charge": -0.57, "iao_charge_in_the_clean_stack": -0.96}, {"atom": "Ga146", "bonds_angstrom": {"N134": 1.858, "N142": 1.871, "N138": 1.875}, "bond_angles_degrees": [118.6, 119.2, 119.6], "iao_charge": 0.9, "iao_charge_in_the_clean_stack": 0.85}, {"atom": "Ga186", "bonds_angstrom": {"N166": 1.864, "N202": 1.876, "N173": 1.899}, "bond_angles_degrees": [114.3, 115.7, 120.4], "iao_charge": 0.88, "iao_charge_in_the_clean_stack": 0.84}, {"atom": "Ga190", "bonds_angstrom": {"N167": 1.865, "N206": 1.879, "N169": 1.888}, "bond_angles_degrees": [115.8, 116.7, 121.4], "iao_charge": 0.9, "iao_charge_in_the_clean_stack": 0.84}, {"atom": "Al210", "bonds_angstrom": {"N226": 1.884, "N202": 1.894, "N206": 1.917, "N162": 1.989}, "bond_angles_degrees": [104.3, 106.3, 106.9, 112.1, 113.1, 114.1], "iao_charge": 1.09, "iao_charge_in_the_clean_stack": 1.08}], "distances_across_the_defect_angstrom": {"N198–N162": 1.42, "N198–N170": 1.45, "N162–N170": 2.47, "N198–N175": 2.85, "N162–N175": 3.25, "N175–N170": 3.34}, "new_bonds_angstrom": {"N162–N198": 1.42, "N162–Al210": 1.99, "N162–Ga218": 1.99, "N162–Ga223": 2.2, "N170–N198": 1.45}, "broken_bonds_angstrom": {"Ga146–N162": 5.0, "N162–Ga186": 3.62, "N162–Ga190": 3.95, "N198–Al210": 2.78, "N198–Ga218": 2.8, "N198–Ga223": 3.26}, "largest_move_of_a_host_atom_angstrom": {"within 5 Å": 2.87, "beyond": 0.1}, "hirshfeld_spins": {"N198": 0.58, "N170": 0.1, "N162": 0.09}, "hyperfine_couplings_MHz": [{"atom": "Ga223", "isotope": "Ga-69", "isotropic": 189.4, "principal_values": [174.4, 174.7, 219.0]}, {"atom": "N198", "isotope": "N-14", "isotropic": 54.0, "principal_values": [15.9, 16.2, 129.9]}, {"atom": "Al178", "isotope": "Al-27", "isotropic": 50.8, "principal_values": [47.1, 47.7, 57.7]}, {"atom": "N170", "isotope": "N-14", "isotropic": 0.4, "principal_values": [-4.7, -3.8, 9.6]}], "localised_orbitals": [{"eV": -0.28, "spin": "up", "filling": 1.0, "share_on_the_near_atoms": 0.69, "largest_shares": {"N175": 0.35, "N198": 0.09, "N162": 0.09, "N170": 0.05}}, {"eV": -0.11, "spin": "down", "filling": 1.0, "share_on_the_near_atoms": 0.77, "largest_shares": {"N175": 0.6}}, {"eV": 0.08, "spin": "up", "filling": 1.0, "share_on_the_near_atoms": 0.82, "largest_shares": {"N198": 0.27, "N175": 0.24, "N162": 0.1, "N170": 0.08}}, {"eV": 2.35, "spin": "up", "filling": 0.0, "share_on_the_near_atoms": 0.59, "largest_shares": {"Ga190": 0.2, "Ga186": 0.16, "Ga146": 0.12, "N198": 0.06}}, {"eV": 2.36, "spin": "down", "filling": 0.0, "share_on_the_near_atoms": 0.6, "largest_shares": {"Ga190": 0.18, "Ga186": 0.17, "Ga146": 0.1, "N198": 0.08}}, {"eV": 2.81, "spin": "down", "filling": 0.0, "share_on_the_near_atoms": 0.83, "largest_shares": {"N198": 0.45, "N162": 0.08, "N170": 0.08}}], "included_correction_for_periodic_images_eV": 0.33, "near_atoms_angstrom": {"N198": [0.13, -0.62, 0.27], "N162": [0.11, -0.23, 1.64], "N170": [1.4, -0.92, -0.35], "N175": [-0.04, 2.08, -0.64], "Ga154": [1.5, -0.88, -2.47], "Ga223": [0.04, 1.83, 2.42], "Al210": [-1.55, -0.96, 2.47], "Ga159": [-0.02, 1.91, -2.49], "Ga189": [3.15, 0.06, 0.08], "N134": [-0.02, 0.06, -3.18], "Ga188": [1.58, 2.78, -0.02], "Al179": [-1.57, 2.79, -0.03], "Ga218": [1.69, -1.0, 2.57], "Al178": [1.59, -2.82, 0.07], "Ga186": [-1.55, -3.06, 0.11], "Ga190": [-3.5, 0.21, 0.1], "Ga146": [-1.61, -0.88, -3.0], "N206": [-3.11, 0.0, 1.93], "N166": [0.05, -3.69, -0.61], "N167": [-3.17, 1.9, -0.63], "N202": [-1.55, -2.79, 1.97], "N138": [-1.61, -2.75, -3.17], "N142": [-3.23, 0.03, -3.18], "N226": [-1.52, -0.91, 4.35], "N173": [-3.22, -3.65, -0.59], "N169": [-4.84, -0.92, -0.59]}}, "change of HSE06's formation energy in a cell of twice the area, eV": 0.12, "higher_forms_without_the_electronic_search": {"r²SCAN": [{"eV_higher": 0.23, "net_spin_moment_mu_B": 1, "new_bonds_angstrom": {"N162–N170": 1.46, "N162–N175": 1.46, "N162–N198": 1.44}, "broken_bonds_angstrom": {"Ga146–N162": 3.56, "N162–Ga186": 3.58, "N162–Ga190": 3.57}}, {"eV_higher": 0.48, "net_spin_moment_mu_B": 1, "new_bonds_angstrom": {"N162–N170": 1.45, "N170–N175": 1.47, "N170–N198": 1.43}, "broken_bonds_angstrom": {"Ga154–N170": 3.56, "N170–Al178": 3.72, "N170–Ga189": 3.58}}]}}, {"charge": "+1", "formation_energy_eV": {"HSE06": 8.95, "HISS": 8.57, "r²SCAN": 9.28}, "in_HSE06": {"net_spin_moment_mu_B": 0, "atoms": [{"atom": "N198", "bonds_angstrom": {"Al210": 1.907, "Ga218": 1.951, "Ga223": 1.951}, "bond_angles_degrees": [114.7, 116.5, 116.5], "iao_charge": -0.64, "iao_charge_in_the_clean_stack": -0.96}, {"atom": "N162", "bonds_angstrom": {"Ga190": 1.936, "Ga186": 1.936, "Ga146": 1.945}, "bond_angles_degrees": [115.0, 115.1, 117.2], "iao_charge": -0.58, "iao_charge_in_the_clean_stack": -0.91}, {"atom": "N175", "bonds_angstrom": {"Al179": 1.898, "Ga188": 1.944, "Ga159": 1.957}, "bond_angles_degrees": [113.4, 115.5, 119.5], "iao_charge": -0.62, "iao_charge_in_the_clean_stack": -0.96}, {"atom": "N170", "bonds_angstrom": {"Al178": 1.898, "Ga189": 1.943, "Ga154": 1.956}, "bond_angles_degrees": [113.4, 115.5, 119.2], "iao_charge": -0.62, "iao_charge_in_the_clean_stack": -0.96}], "distances_across_the_defect_angstrom": {"N198–N162": 3.53, "N198–N170": 3.57, "N198–N175": 3.57, "N162–N170": 3.65, "N162–N175": 3.66, "N175–N170": 3.74}, "largest_move_of_a_host_atom_angstrom": {"within 5 Å": 0.33, "beyond": 0.03}, "hirshfeld_spins": {"N162": 0.76, "N170": -0.76, "N175": -0.76, "N198": 0.73}, "localised_orbitals": [{"eV": 1.24, "spin": "down", "filling": 0.0, "share_on_the_near_atoms": 0.8, "largest_shares": {"N198": 0.37, "N162": 0.31}}, {"eV": 1.27, "spin": "up", "filling": 0.0, "share_on_the_near_atoms": 0.83, "largest_shares": {"N175": 0.36, "N170": 0.34}}, {"eV": 1.68, "spin": "up", "filling": 0.0, "share_on_the_near_atoms": 0.84, "largest_shares": {"N170": 0.38, "N175": 0.36}}], "included_correction_for_periodic_images_eV": 0.09, "near_atoms_angstrom": {"N198": [-0.03, -0.02, 2.16], "N162": [-1.82, -1.05, -0.7], "N170": [1.84, -1.1, -0.68], "N175": [-0.03, 2.14, -0.68], "N134": [0.01, 0.0, -3.17], "Ga223": [-0.01, 1.89, 2.56], "Ga218": [1.63, -0.95, 2.56], "Al210": [-1.65, -0.95, 2.57], "Ga159": [0.0, 1.85, -2.61], "Ga154": [1.6, -0.93, -2.61], "Ga146": [-1.6, -0.92, -2.62], "Ga190": [-3.24, 0.04, 0.04], "Ga186": [-1.59, -2.83, 0.04], "Ga188": [1.65, 2.79, 0.03], "Ga189": [3.25, 0.03, 0.03], "Al179": [-1.66, 2.81, 0.03], "Al178": [1.61, -2.85, 0.03]}}, "change of HSE06's formation energy in a cell of twice the area, eV": -0.01, "higher_forms_without_the_electronic_search": {"r²SCAN": [{"eV_higher": 0.54, "net_spin_moment_mu_B": 0, "new_bonds_angstrom": {"N162–N175": 1.42, "N162–N198": 1.33}, "broken_bonds_angstrom": {"Ga146–N162": 3.38, "N162–Ga186": 3.43, "N162–Ga190": 3.02, "N198–Ga218": 2.44}}, {"eV_higher": 0.61, "net_spin_moment_mu_B": 0, "new_bonds_angstrom": {"N162–N198": 1.2}, "broken_bonds_angstrom": {"Ga146–N162": 3.49, "N162–Ga186": 3.12, "N162–Ga190": 3.11}}, {"eV_higher": 0.7, "net_spin_moment_mu_B": 0, "new_bonds_angstrom": {"N162–N170": 1.58, "N162–N175": 1.59, "N162–N198": 1.56}, "broken_bonds_angstrom": {"Ga146–N162": 3.32, "N162–Ga186": 3.35, "N162–Ga190": 3.33}}, {"eV_higher": 0.83, "net_spin_moment_mu_B": 2, "new_bonds_angstrom": {"N162–N170": 1.46, "N162–N198": 1.44}, "broken_bonds_angstrom": {"Ga146–N162": 3.46, "N162–Ga186": 2.86, "N162–Ga190": 3.5}}, {"eV_higher": 0.99, "net_spin_moment_mu_B": 0, "new_bonds_angstrom": {"Ga154–Ga189": 2.83, "N162–N170": 1.55, "N170–N175": 1.61, "N170–N198": 1.56}, "broken_bonds_angstrom": {"Ga154–N170": 3.31, "N170–Al178": 3.48, "N170–Ga189": 3.34}}, {"eV_higher": 1.29, "net_spin_moment_mu_B": 0}, {"eV_higher": 3.21, "net_spin_moment_mu_B": 4, "new_bonds_angstrom": {"N162–N170": 1.44, "N162–N198": 1.43}, "broken_bonds_angstrom": {"Ga146–N162": 3.64, "N162–Ga186": 3.44, "N162–Ga190": 3.66}}]}}, {"charge": "0", "formation_energy_eV": {"HSE06": 9.63, "HISS": 9.99, "r²SCAN": 9.29}, "in_HSE06": {"net_spin_moment_mu_B": 3, "atoms": [{"atom": "N198", "bonds_angstrom": {"Al210": 1.875, "Ga218": 1.922, "Ga223": 1.922}, "bond_angles_degrees": [113.5, 115.5, 115.5], "iao_charge": -0.75, "iao_charge_in_the_clean_stack": -0.96}, {"atom": "N162", "bonds_angstrom": {"Ga190": 1.917, "Ga186": 1.918, "Ga146": 1.924}, "bond_angles_degrees": [114.1, 114.1, 116.5], "iao_charge": -0.65, "iao_charge_in_the_clean_stack": -0.91}, {"atom": "N175", "bonds_angstrom": {"Al179": 1.878, "Ga188": 1.924, "Ga159": 1.931}, "bond_angles_degrees": [112.8, 114.9, 118.7], "iao_charge": -0.7, "iao_charge_in_the_clean_stack": -0.96}, {"atom": "N170", "bonds_angstrom": {"Al178": 1.879, "Ga189": 1.923, "Ga154": 1.931}, "bond_angles_degrees": [112.8, 114.9, 118.6], "iao_charge": -0.7, "iao_charge_in_the_clean_stack": -0.96}], "distances_across_the_defect_angstrom": {"N198–N162": 3.41, "N198–N170": 3.46, "N198–N175": 3.46, "N162–N170": 3.57, "N162–N175": 3.57, "N175–N170": 3.65}, "largest_move_of_a_host_atom_angstrom": {"within 5 Å": 0.28, "beyond": 0.02}, "hirshfeld_spins": {"N162": 0.63, "N170": 0.62, "N175": 0.62, "N198": 0.53}, "hyperfine_couplings_MHz": [{"atom": "N162", "isotope": "N-14", "isotropic": 12.9, "principal_values": [1.9, 1.9, 34.8]}, {"atom": "N170", "isotope": "N-14", "isotropic": 11.4, "principal_values": [0.4, 0.6, 33.3]}, {"atom": "N175", "isotope": "N-14", "isotropic": 11.4, "principal_values": [0.4, 0.5, 33.2]}, {"atom": "N198", "isotope": "N-14", "isotropic": 11.9, "principal_values": [2.6, 2.7, 30.5]}], "localised_orbitals": [{"eV": 0.47, "spin": "down", "filling": 1.0, "share_on_the_near_atoms": 0.77, "largest_shares": {"N198": 0.22, "N162": 0.15, "N170": 0.15, "N175": 0.15}}, {"eV": 1.8, "spin": "down", "filling": 0.0, "share_on_the_near_atoms": 0.84, "largest_shares": {"N170": 0.34, "N175": 0.31, "N162": 0.06}}, {"eV": 1.84, "spin": "down", "filling": 0.0, "share_on_the_near_atoms": 0.83, "largest_shares": {"N198": 0.36, "N175": 0.23, "N170": 0.11}}, {"eV": 1.93, "spin": "down", "filling": 0.0, "share_on_the_near_atoms": 0.83, "largest_shares": {"N162": 0.49, "N170": 0.12, "N198": 0.08}}], "included_correction_for_periodic_images_eV": 0.0, "near_atoms_angstrom": {"N198": [-0.04, -0.02, 2.09], "N162": [-1.77, -1.02, -0.67], "N175": [-0.03, 2.09, -0.65], "N170": [1.8, -1.07, -0.65], "Ga223": [-0.01, 1.85, 2.53], "Ga218": [1.6, -0.93, 2.53], "Al210": [-1.61, -0.93, 2.54], "Ga159": [0.0, 1.84, -2.57], "Ga154": [1.59, -0.92, -2.57], "Ga146": [-1.58, -0.91, -2.58], "N134": [0.01, 0.0, -3.18], "Ga190": [-3.21, 0.03, 0.04], "Ga186": [-1.58, -2.8, 0.04], "Ga188": [1.63, 2.77, 0.03], "Ga189": [3.22, 0.02, 0.03], "Al179": [-1.64, 2.78, 0.03], "Al178": [1.59, -2.81, 0.02]}}, "change of HSE06's formation energy in a cell of twice the area, eV": -0.01, "higher_forms_without_the_electronic_search": {"HSE06": [{"eV_higher": 0.08, "net_spin_moment_mu_B": 1}], "r²SCAN": [{"eV_higher": 0.16, "net_spin_moment_mu_B": 1}, {"eV_higher": 1.52, "net_spin_moment_mu_B": 1, "new_bonds_angstrom": {"Ga146–Ga190": 2.85, "N162–N170": 1.47, "N162–N198": 1.46}, "broken_bonds_angstrom": {"Ga146–N162": 3.33, "N162–Ga186": 2.84, "N162–Ga190": 3.38}}]}}, {"charge": "−1", "formation_energy_eV": {"HSE06": 10.99, "HISS": 11.65, "r²SCAN": 10.19}, "in_HSE06": {"net_spin_moment_mu_B": 2, "atoms": [{"atom": "N198", "bonds_angstrom": {"Al210": 1.885, "Ga218": 1.934, "Ga223": 1.934}, "bond_angles_degrees": [115.4, 117.4, 117.4], "iao_charge": -0.65, "iao_charge_in_the_clean_stack": -0.96}, {"atom": "N162", "bonds_angstrom": {"Ga190": 1.921, "Ga186": 1.924, "Ga146": 1.932}, "bond_angles_degrees": [114.9, 115.0, 118.8], "iao_charge": -0.58, "iao_charge_in_the_clean_stack": -0.91}, {"atom": "N175", "bonds_angstrom": {"Al179": 1.808, "Ga188": 1.867, "Ga159": 1.874}, "bond_angles_degrees": [109.8, 113.4, 118.0], "iao_charge": -0.97, "iao_charge_in_the_clean_stack": -0.96}, {"atom": "N170", "bonds_angstrom": {"Al178": 1.81, "Ga189": 1.866, "Ga154": 1.874}, "bond_angles_degrees": [109.9, 113.3, 117.9], "iao_charge": -0.97, "iao_charge_in_the_clean_stack": -0.96}], "distances_across_the_defect_angstrom": {"N198–N175": 3.46, "N198–N170": 3.46, "N198–N162": 3.52, "N162–N175": 3.55, "N162–N170": 3.56, "N175–N170": 3.57}, "largest_move_of_a_host_atom_angstrom": {"within 5 Å": 0.31, "beyond": 0.03}, "hirshfeld_spins": {"N162": 0.74, "N198": 0.71}, "hyperfine_couplings_MHz": [{"atom": "N162", "isotope": "N-14", "isotropic": 18.6, "principal_values": [-0.8, -0.6, 57.2]}, {"atom": "N198", "isotope": "N-14", "isotropic": 17.1, "principal_values": [-1.5, -1.5, 54.4]}, {"atom": "N170", "isotope": "N-14", "isotropic": 3.8, "principal_values": [1.8, 2.1, 7.6]}, {"atom": "N175", "isotope": "N-14", "isotropic": 3.7, "principal_values": [1.8, 2.0, 7.2]}], "localised_orbitals": [{"eV": 0.47, "spin": "up", "filling": 1.0, "share_on_the_near_atoms": 0.73, "largest_shares": {"N175": 0.3, "N170": 0.3}}, {"eV": 0.48, "spin": "down", "filling": 1.0, "share_on_the_near_atoms": 0.75, "largest_shares": {"N175": 0.28, "N170": 0.27, "N198": 0.05, "N162": 0.04}}, {"eV": 0.8, "spin": "up", "filling": 1.0, "share_on_the_near_atoms": 0.77, "largest_shares": {"N175": 0.33, "N170": 0.32}}, {"eV": 1.07, "spin": "down", "filling": 1.0, "share_on_the_near_atoms": 0.8, "largest_shares": {"N170": 0.34, "N175": 0.33}}, {"eV": 2.2, "spin": "down", "filling": 0.0, "share_on_the_near_atoms": 0.81, "largest_shares": {"N198": 0.38, "N162": 0.22, "N170": 0.06}}, {"eV": 2.55, "spin": "down", "filling": 0.0, "share_on_the_near_atoms": 0.82, "largest_shares": {"N162": 0.46, "N198": 0.27}}], "included_correction_for_periodic_images_eV": 0.11, "near_atoms_angstrom": {"N175": [-0.05, 2.03, -0.61], "N170": [1.74, -1.06, -0.61], "N198": [-0.04, -0.02, 2.17], "N162": [-1.82, -1.05, -0.69], "Ga159": [0.0, 1.83, -2.47], "Ga154": [1.59, -0.92, -2.47], "Ga223": [-0.01, 1.88, 2.51], "Ga218": [1.63, -0.95, 2.51], "Ga188": [1.57, 2.74, 0.0], "Ga189": [3.16, -0.02, 0.0], "Ga146": [-1.57, -0.91, -2.6], "Al210": [-1.64, -0.95, 2.55], "N134": [0.01, 0.0, -3.18], "Al179": [-1.58, 2.78, 0.0], "Al178": [1.62, -2.76, 0.0], "Ga190": [-3.22, 0.05, 0.04], "Ga186": [-1.57, -2.82, 0.03]}}, "change of HSE06's formation energy in a cell of twice the area, eV": -0.01, "higher_forms_without_the_electronic_search": {"r²SCAN": [{"eV_higher": 0.68, "net_spin_moment_mu_B": 0}, {"eV_higher": 2.0, "net_spin_moment_mu_B": 0, "new_bonds_angstrom": {"N162–Al210": 1.99, "N198–N226": 1.77}, "broken_bonds_angstrom": {"Al210–N226": 2.66}}]}}, {"charge": "−2", "formation_energy_eV": {"HSE06": 12.74, "HISS": 13.83, "r²SCAN": 11.5}, "in_HSE06": {"net_spin_moment_mu_B": 1, "atoms": [{"atom": "N198", "bonds_angstrom": {"Al210": 1.798, "Ga218": 1.858, "Ga223": 1.859}, "bond_angles_degrees": [115.3, 118.2, 118.3], "iao_charge": -0.99, "iao_charge_in_the_clean_stack": -0.96}, {"atom": "N162", "bonds_angstrom": {"Ga190": 1.92, "Ga186": 1.923, "Ga146": 1.927}, "bond_angles_degrees": [115.8, 116.0, 118.2], "iao_charge": -0.57, "iao_charge_in_the_clean_stack": -0.91}, {"atom": "N175", "bonds_angstrom": {"Al179": 1.801, "Ga159": 1.854, "Ga188": 1.859}, "bond_angles_degrees": [111.4, 115.1, 117.8], "iao_charge": -0.98, "iao_charge_in_the_clean_stack": -0.96}, {"atom": "N170", "bonds_angstrom": {"Al178": 1.803, "Ga154": 1.854, "Ga189": 1.857}, "bond_angles_degrees": [111.5, 115.0, 117.9], "iao_charge": -0.98, "iao_charge_in_the_clean_stack": -0.96}], "distances_across_the_defect_angstrom": {"N198–N175": 3.54, "N198–N170": 3.55, "N198–N162": 3.56, "N162–N175": 3.59, "N162–N170": 3.59, "N175–N170": 3.63}, "largest_move_of_a_host_atom_angstrom": {"within 5 Å": 0.32, "beyond": 0.04}, "hirshfeld_spins": {"N162": 0.75}, "hyperfine_couplings_MHz": [{"atom": "N162", "isotope": "N-14", "isotropic": 38.0, "principal_values": [-1.2, -1.1, 116.2]}, {"atom": "Ga190", "isotope": "Ga-69", "isotropic": -105.4, "principal_values": [-106.8, -106.6, -103.0]}, {"atom": "Ga146", "isotope": "Ga-69", "isotropic": -100.8, "principal_values": [-106.2, -102.5, -93.6]}, {"atom": "Ga186", "isotope": "Ga-69", "isotropic": -101.6, "principal_values": [-103.1, -102.6, -99.1]}], "localised_orbitals": [{"eV": 1.28, "spin": "up", "filling": 1.0, "share_on_the_near_atoms": 0.79, "largest_shares": {"N175": 0.33, "N170": 0.33}}, {"eV": 1.32, "spin": "up", "filling": 1.0, "share_on_the_near_atoms": 0.75, "largest_shares": {"N198": 0.42, "N170": 0.13, "N175": 0.12}}, {"eV": 1.35, "spin": "down", "filling": 1.0, "share_on_the_near_atoms": 0.8, "largest_shares": {"N175": 0.35, "N170": 0.32}}, {"eV": 1.39, "spin": "down", "filling": 1.0, "share_on_the_near_atoms": 0.76, "largest_shares": {"N198": 0.43, "N170": 0.14, "N175": 0.1}}, {"eV": 2.76, "spin": "down", "filling": 0.0, "share_on_the_near_atoms": 0.84, "largest_shares": {"N162": 0.69}}], "included_correction_for_periodic_images_eV": 0.39, "near_atoms_angstrom": {"N175": [-0.05, 2.07, -0.64], "N170": [1.77, -1.08, -0.64], "N198": [-0.05, -0.03, 2.21], "N162": [-1.82, -1.05, -0.69], "Ga218": [1.56, -0.91, 2.5], "Ga223": [-0.01, 1.81, 2.5], "Ga159": [0.0, 1.85, -2.48], "Ga154": [1.6, -0.92, -2.48], "Al210": [-1.58, -0.91, 2.57], "Ga188": [1.56, 2.74, 0.01], "Ga189": [3.15, -0.02, 0.01], "Ga146": [-1.56, -0.9, -2.6], "N134": [0.02, 0.01, -3.19], "Al179": [-1.57, 2.78, 0.0], "Al178": [1.62, -2.75, 0.0], "Ga190": [-3.2, 0.05, 0.06], "Ga186": [-1.56, -2.81, 0.05]}}, "change of HSE06's formation energy in a cell of twice the area, eV": 0.04, "higher_forms_without_the_electronic_search": {"r²SCAN": [{"eV_higher": 0.06, "net_spin_moment_mu_B": 1}]}}, {"charge": "−3", "formation_energy_eV": {"HSE06": 14.86, "HISS": 16.45, "r²SCAN": 13.14}, "in_HSE06": {"net_spin_moment_mu_B": 0, "atoms": [{"atom": "N198", "bonds_angstrom": {"Al210": 1.816, "Ga218": 1.865, "Ga223": 1.865, "Al246": 2.27}, "bond_angles_degrees": [88.6, 89.1, 89.1, 118.7, 120.6, 120.7], "iao_charge": -1.0, "iao_charge_in_the_clean_stack": -0.96}, {"atom": "N162", "bonds_angstrom": {"Ga190": 1.843, "Ga186": 1.845, "Ga146": 1.85}, "bond_angles_degrees": [113.3, 113.3, 116.4], "iao_charge": -0.92, "iao_charge_in_the_clean_stack": -0.91}, {"atom": "N175", "bonds_angstrom": {"Al179": 1.799, "Ga188": 1.85, "Ga159": 1.854}, "bond_angles_degrees": [111.9, 114.4, 119.1], "iao_charge": -0.99, "iao_charge_in_the_clean_stack": -0.96}, {"atom": "N170", "bonds_angstrom": {"Al178": 1.8, "Ga189": 1.849, "Ga154": 1.854}, "bond_angles_degrees": [111.9, 114.3, 119.2], "iao_charge": -0.99, "iao_charge_in_the_clean_stack": -0.96}], "distances_across_the_defect_angstrom": {"N162–N170": 3.53, "N162–N175": 3.53, "N175–N170": 3.64, "N198–N162": 3.71, "N198–N170": 3.76, "N198–N175": 3.76}, "new_bonds_angstrom": {"N198–Al246": 2.27}, "largest_move_of_a_host_atom_angstrom": {"within 5 Å": 0.6, "beyond": 0.09}, "localised_orbitals": [{"eV": 0.84, "spin": "both", "filling": 1.0, "share_on_the_near_atoms": 0.64, "largest_shares": {"N198": 0.21, "N170": 0.12, "N162": 0.11, "N175": 0.11}}, {"eV": 1.34, "spin": "both", "filling": 1.0, "share_on_the_near_atoms": 0.69, "largest_shares": {"N198": 0.3, "N170": 0.12, "N175": 0.11, "N162": 0.09}}, {"eV": 1.63, "spin": "both", "filling": 1.0, "share_on_the_near_atoms": 0.8, "largest_shares": {"N175": 0.35, "N170": 0.26, "N162": 0.07}}, {"eV": 1.75, "spin": "both", "filling": 1.0, "share_on_the_near_atoms": 0.79, "largest_shares": {"N162": 0.41, "N170": 0.17, "N175": 0.1}}], "included_correction_for_periodic_images_eV": 0.84, "near_atoms_angstrom": {"N162": [-1.74, -1.01, -0.64], "N170": [1.79, -1.07, -0.63], "N175": [-0.03, 2.08, -0.63], "N198": [-0.03, -0.02, 2.49], "Ga154": [1.58, -0.92, -2.46], "Ga159": [0.0, 1.83, -2.47], "Ga146": [-1.57, -0.91, -2.48], "Ga218": [1.6, -0.93, 2.51], "Ga223": [-0.01, 1.85, 2.51], "Ga190": [-3.14, -0.01, 0.02], "Ga186": [-1.58, -2.73, 0.01], "Al210": [-1.6, -0.92, 2.56], "Ga189": [3.16, -0.01, 0.0], "Ga188": [1.57, 2.75, 0.0], "N134": [0.01, 0.0, -3.18], "Al179": [-1.57, 2.77, 0.0], "Al178": [1.61, -2.75, 0.0], "Al246": [-0.01, 0.0, 4.76]}}, "change of HSE06's formation energy in a cell of twice the area, eV": 0.08}], "charges_tried_and_not_held": {"r²SCAN": {"+4": "a hole lay in the stack's own filled states, wholly or in part"}}, "agreement_of_the_functionals": {"formation_energies_of_one_sign": "8 of 8"}, "levels_in_a_second_code_eV": {"about": "Single points in VASP 6.6.1, at 600 eV in r²SCAN and 450 eV in HSE06, on the same structures, in the lowest of the spins tried and with no test of where the charge lies, with the same correction, and lined up with our DFT code's band edges by the middle of the clean cell's gap.", "r²SCAN": {"+3/+2": 0.37, "+3/0": 0.09, "+2/+1": -0.1, "+1/0": 0.0, "0/−1": 0.9, "−1/−2": 1.33, "−2/−3": 1.66}}, "run_times": ["r²SCAN relaxation in our DFT code, 31 runs (319 to 320 atoms): 85 to 1,134 s each on 16 vCPUs (AMD EPYC, AMD EPYC 9755, Intel Xeon).", "search of the defect's forms with the learned potential PET-MAD, 2 runs (319 atoms): 478 to 612 s each on 16 vCPUs (AMD EPYC).", "r²SCAN single point with a search for lower states in our DFT code, 9 runs (319 to 320 atoms): 108 to 1,348 s each on 32 vCPUs (AMD EPYC, Intel Xeon).", "r²SCAN rough single points on the proposed forms in our DFT code, 4 runs (319 atoms): 161 to 396 s each on 16 vCPUs (AMD EPYC, AMD EPYC 9755, Intel Xeon).", "r²SCAN relaxation in our DFT code, 27 runs (319 atoms): 145 to 1,687 s each on 32 vCPUs (AMD EPYC, AMD EPYC 9755, Intel Xeon).", "relaxations with a learned potential, and not DFT, 14 runs (319 atoms): 8 to 19 s each on one shared H100.", "HSE06 relaxation in our DFT code, 12 runs (319 to 320 atoms): 271 to 1,212 s each on 32 vCPUs (AMD EPYC, Intel Xeon).", "HSE06 single point with a search for lower states in our DFT code (320 atoms): 49 s on one H200.", "HSE06 single point with a search for lower states in our DFT code, 20 runs (319 atoms): 51 to 289 s each on one H100.", "HISS single point with a search for lower states in our DFT code, 8 runs (319 atoms): 64 to 211 s each on one H100.", "HISS single point with a search for lower states in our DFT code (320 atoms): 75 s on one H200.", "TASK single point with a search for lower states in our DFT code, 8 runs (319 atoms): 19 to 51 s each on one H100.", "TASK single point with a search for lower states in our DFT code (320 atoms): 121 s on 32 vCPUs (AMD EPYC).", "HSE06 relaxation in our DFT code (640 atoms): 41 s on one H200.", "HSE06 relaxation in our DFT code, 8 runs (639 atoms): 66 to 141 s each on one H100."]}